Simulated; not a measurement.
{"step": "Pt(acac)2* → Pt(acac)* + acac*", "abbreviations": {"acac": "acetylacetonate, C5H7O2"}, "face": "PtSi(011)", "about": "Part of a network of reactions for the thermal atomic layer deposition of PtSi on itself. The slab was cut from the crystal at rev-vdW-DF2's lattice (a = 5.657, b = 3.626, c = 5.967 Å), and is 8.2 Å thick, with its lowest 50% of atoms held and Si outermost. In rev-vdW-DF2 it had the lowest surface energy of 37 endings of 9 low-index faces that aren't polar, each in its smallest cell, at chemical potentials midway between those of the film's equilibria with its two neighbouring solids. In rev-vdW-DF2's tests of this slab with Cl, CO and an adatom, a finer k-mesh than the energies' moved an energy of adsorption by up to 0.02 eV (1.4%), and more held layers by 0.11 eV (9.7%), where the percentages are of those energies' mean size.", "method": "Plane-wave PAW DFT in our DFT code. rev-vdW-DF2 made the structures and vibrations, from starts that learned potentials proposed, and r²SCAN+rVV10, optB88-vdW and RPBE are single points on those structures. optB88-vdW is close kin to rev-vdW-DF2, so their agreement shows little, and RPBE has no dispersion, so it binds large fragments too weakly. A star marks what is adsorbed. Each fragment is alone in its cell on a clean face, where a film that grows is crowded and rough. Energies are electronic, with no zero-point energy unless they say so. The slab is Pt48Si48, with its lowest 48 atoms held, in a cell of 1.58 nm² by 27.5 Å, with a dipole correction. Its k-mesh is 2×2 shifted for structures and 2×2 shifted for energies, which are extrapolated from a Gaussian smearing of 0.2 eV. Each energy had a search for lower electronic states. rev-vdW-DF2's also tested for a magnet, and the other methods have spin only where it found one. Wavenumbers are with the slab held still, so by the reduced mass the stretch of a bond to one of its atoms is too low, by up to about half where that atom is much the lighter. Reactants and products are each at their lowest found, and apart, from runs that aren't among those timed here. For a metal complex that any cycle doses, a whole silane, H2, O2, O3 and N2O, that is only among the forms in which it lands from the gas. Free molecules and solids were relaxed in rev-vdW-DF2 too, in cells and meshes of their own, and each method has one cutoff for them and the slab. Atoms count as bonded within 1.22 times the sum of their covalent radii plus 0.1 Å, and hollows of different stacking aren't told apart.", "search": "The learned potential PET-MAD began 32 scans, and refined the lowest, which it also tried at 24 other places. Another learned potential climbed from 32 copies of the lowest tops. DFT tried 2 of the lowest paths, and a lower one may exist. Moves between sites and conformers are taken to be faster than the step. One calculator jumped between all these structures, which is the likely cause of any warning on its trajectory's energy.", "known_errors": ["Against 15 barriers of small molecules on Ru, Rh, Ir and NiAl, derived from measurements (three are those of functionals that match molecular beams, one of them RPBE), the mean absolute error was 0.41 eV (46% of the mean size) in rev-vdW-DF2, 0.50 (55%) in r²SCAN+rVV10, 0.35 (39%) in optB88-vdW and 0.16 (18%) in RPBE. On average rev-vdW-DF2 put the 7 from the gas 0.56 eV (77%) too low, the 5 splittings on the surface 0.29 eV (31%) too low and the 3 recombinations 0.28 eV (22%) too high. In rev-vdW-DF2, 29 differences between them of over 0.2 eV (0.87 on average) were 58% off, and 86% had the right sign. So rev-vdW-DF2 missed our pass mark (0.2 eV and 25%, with differences under 50% off and 85% right in sign). RPBE met it. Trends between faces are barely tested. No measured case had a halogen, a precursor or a large ligand, or was on Mo or a silicide.", "In all 26 whole reactions that were checked against tabulated enthalpies (of metal halides, carbonyls and RuO₄), all four methods put the way from the gaseous precursor to the film too far uphill, by a mean 1.6 to 1.9 eV a molecule (47% to 57% of the mean size). Their spread doesn't show this error, and how it's shared among the steps is unknown.", "A random 162 steps were searched again on PET-MAD alone, about three times as hard and from another seed. In rev-vdW-DF2 its top was over 0.1 eV lower (about 14% of a typical barrier) in 24, and that much higher in 11. Only 10 of the lower ones were converged saddles that lead to the products, and those were at most 0.5 eV lower.", "As a test of the program alone, VASP made r²SCAN+rVV10 single points on the same structures for 1099 steps of smaller fragments without spin. Its barriers differed from our DFT code's by a mean 0.004 eV (0.6% of their mean size), and by at most 0.03."], "outcome": "The top is a saddle that was converged on DFT's forces, with a negative curvature along its mode. DFT relaxations from its two sides gave the structures before and after it. Those could stop at 0.05 eV/Å, so either may be a shelf and no true minimum. It's the highest point of a path of several stages, not all of which DFT followed. The reactants are still whole on both sides of this saddle, so it only changes how they're bound. A further search went on from there towards the products, and its top lies 0.41 eV lower in rev-vdW-DF2.", "top_above_the_reactants_eV": {"rev-vdW-DF2": 0.2, "r²SCAN+rVV10": 0.18, "optB88-vdW": 0.3, "RPBE": 0.82, "range": "0.64 eV, 171% of their mean size (0.12 eV without RPBE)"}, "top_above_the_free_molecule_eV": {"rev-vdW-DF2": -1.91, "r²SCAN+rVV10": -2.43, "optB88-vdW": -2.01, "RPBE": 0.41, "range": "2.84 eV, 168% of their mean size (0.52 eV without RPBE)", "signs": "differ, but only by RPBE's"}, "reaction_energy_eV": {"rev-vdW-DF2": -3.31, "r²SCAN+rVV10": -3.7, "optB88-vdW": -3.17, "RPBE": -2.72, "range": "0.98 eV, 30% of their mean size (0.53 eV without RPBE)", "signs": "agree"}, "rates": {"about": "By transition-state theory, at kT/h over the highest in free energy of the top and the two sides, with no tunnelling, diffusion or count of equivalent paths. Where two fragments meet, a constant is per site, and is to be multiplied by both coverages. The adsorbate's atoms vibrate harmonically on a rigid slab, with imaginary modes and those under 50 cm⁻¹ raised to that, which understates the entropy of what is loosely bound.", "°C": [200, 300, 400], "forward": {"rev-vdW-DF2_zero_point_change_to_the_top_eV": -0.03, "rev-vdW-DF2_prefactor_over_the_top_at_300_°C_per_s": "2.4e+11", "log10_rate_constant_per_s": {"rev-vdW-DF2": [9.6, 9.9, 10.1], "r²SCAN+rVV10": [9.8, 10.1, 10.3], "optB88-vdW": [8.6, 9.1, 9.4], "RPBE": [3.0, 4.5, 5.5], "range": [6.8, 5.6, 4.8], "range_without_RPBE": [1.2, 1.0, 0.9]}}, "backward": {"rev-vdW-DF2_zero_point_change_to_the_top_eV": 0.01, "rev-vdW-DF2_prefactor_over_the_top_at_300_°C_per_s": "1.1e+13", "log10_rate_constant_per_s": {"rev-vdW-DF2": [-24.5, -17.9, -13.3], "r²SCAN+rVV10": [-28.4, -21.2, -16.1], "optB88-vdW": [-24.0, -17.5, -13.0], "RPBE": [-24.8, -18.2, -13.5], "range": [4.4, 3.7, 3.1], "range_without_RPBE": [4.4, 3.7, 3.1]}}, "from_the_gas": {"about": "Of an ideal gas that is trapped at every collision, and then either leaves or takes this step, on 15 sites a nm².", "collisions_per_site_and_s_at_10_Pa": [4100.0, 3700.0, 3400.0], "log10_chance_per_collision": {"rev-vdW-DF2": [0.0, 0.0, 0.0], "r²SCAN+rVV10": [0.0, 0.0, 0.0], "optB88-vdW": [0.0, 0.0, 0.0], "RPBE": [-10.9, -10.1, -9.5], "range": [10.9, 10.1, 9.5], "range_without_RPBE": [0.0, 0.0, 0.0]}}}, "in_rev-vdW-DF2": {"apart": {"Pt(acac)2*": "Pt to 1 Pt and 1 Si; O to 1 Si", "Pt(acac)*": "Pt to 2 Pt and 1 Si; O to 1 Si (×2)", "acac*": "O to 1 Si (×2)"}, "along_the_path": {"before": {"eV_against_the_top_on_the_structures_mesh": -0.07, "parting_Pt1–O21_Å": 2.01, "bonded": "Pt to 1 Si; C to 1 Si (×2)"}, "top": {"eV_against_the_top_on_the_structures_mesh": 0.0, "parting_Pt1–O21_Å": 2.01, "bonded": "Pt to 1 Si; C to 1 Si (×2)"}, "after": {"eV_against_the_top_on_the_structures_mesh": -0.46, "parting_Pt1–O21_Å": 2.04, "bonded": "Pt to 1 Si; C to 1 Si (×2)"}}, "at_the_top": {"bonds_to_the_slab_Å": {"Pt1–Si(s)": [2.44], "C8–Si(s)": [2.11], "C22–Si(s)": [2.1]}, "own_bonds_Å": {"C2–C6": 1.49, "Pt1–O7": 2.01, "C6–O7": 1.27, "C6–C8": 1.46, "C8–C10": 1.46, "C10–C11": 1.49, "Pt1–O15": 2.11, "C10–O15": 1.26, "C16–C20": 1.49, "Pt1–O21": 2.01, "C20–O21": 1.27, "C20–C22": 1.46, "C22–C24": 1.48, "C24–C25": 1.5, "Pt1–O29": 2.16, "C24–O29": 1.26}, "bader_charge_e": -0.39, "bader_charges_e": {"Pt1": 0.67, "C2": 0.01, "C6": 0.77, "O7": -1.03, "C8": -0.4, "C10": 0.82, "C11": -0.0, "O15": -1.04, "C16": 0.0, "C20": 0.78, "O21": -1.03, "C22": -0.41, "C24": 0.83, "C25": 0.0, "O29": -1.04}, "work_function_eV": {"clean": 5.07, "with_it": 3.64}, "largest_move_of_a_slab_atom_Å": 0.14, "wavenumbers_cm-1": "129i 37 50 66 74 78 82 89 102 113 124 124 126 131 149 177 179 210 217 237 258 263 273 287 301 384 407 409 434 501 508 576 597 607 622 676 689 828 839 908 914 937 942 979 982 983 985 992 993 1003 1013 1150 1154 1210 1211 1328 1329 1336 1337 1355 1363 1392 1393 1396 1399 1404 1407 1413 1419 1450 1485 1494 1511 2883 2910 2914 2915 2966 2967 2970 2973 3000 3004 3038 3050 3052 3060", "structure_Å": "Pt1 0.00 0.00 2.24; C2 3.90 1.74 2.57; H3 4.28 2.74 2.32; H4 4.11 1.51 3.63; H5 4.43 0.99 1.97; C6 2.43 1.63 2.33; O7 1.94 0.46 2.48; C8 1.66 2.82 1.98; H9 2.24 3.74 2.15; C10 0.27 2.97 2.42; C11 -0.26 4.36 2.58; H12 -0.09 4.93 1.64; H13 0.27 4.89 3.38; H14 -1.34 4.34 2.78; O15 -0.52 2.01 2.63; C16 -4.01 -1.54 2.48; H17 -4.43 -0.52 2.45; H18 -4.22 -2.00 3.46; H19 -4.51 -2.15 1.71; C20 -2.54 -1.51 2.25; O21 -1.98 -0.37 2.31; C22 -1.86 -2.76 1.97; H23 -2.49 -3.63 2.21; C24 -0.47 -2.99 2.43; C25 -0.05 -4.41 2.65; H26 -0.43 -5.05 1.84; H27 -0.50 -4.77 3.60; H28 1.04 -4.48 2.71; O29 0.37 -2.09 2.67; Si(s) 0.47 -0.43 -0.11; Si(s) 1.69 2.91 -0.13; Si(s) -1.92 -2.97 -0.12"}}, "run_times": ["a search for a fragment's poses with the learned potential PET-MAD (125 atoms): 2,326 s on 16 vCPUs (AMD EPYC).", "a search for a step's saddles with the learned potential PET-MAD, 2 runs (125 atoms): 2,242 to 2,766 s each on 16 vCPUs (AMD EPYC).", "rev-vdW-DF2 search for a saddle and its ends in our DFT code, with the learned potential PET-MAD choosing the steps, 3 runs (125 atoms): 1,325 to 2,528 s each on 16 vCPUs (AMD EPYC).", "rev-vdW-DF2 relaxation of a slab in our DFT code (96 atoms): 43 s on 16 vCPUs (AMD EPYC).", "rev-vdW-DF2 single point on a slab in our DFT code, with a search for lower electronic states, 3 runs (96 to 125 atoms): 36 to 480 s each on 16 vCPUs (AMD EPYC, Intel Xeon).", "r²SCAN+rVV10 single point on a slab in our DFT code, with a search for lower electronic states, 2 runs (96 to 125 atoms): 139 to 467 s each on 16 vCPUs (AMD EPYC, Intel Xeon).", "optB88-vdW single point on a slab in our DFT code, with a search for lower electronic states, 2 runs (96 to 125 atoms): 39 to 81 s each on 16 vCPUs (AMD EPYC, Intel Xeon).", "RPBE single point on a slab in our DFT code, with a search for lower electronic states, 2 runs (96 to 125 atoms): 25 to 47 s each on 16 vCPUs (AMD EPYC).", "searches for saddles and their ends with a learned potential, and not DFT (125 atoms): 16 s on one shared H100.", "rev-vdW-DF2 force constants of an adsorbate by finite differences in our DFT code, 5 runs (125 atoms): 1,484 to 6,201 s each on 16 vCPUs (AMD EPYC, Intel Xeon)."]}